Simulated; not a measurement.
{"step": "CH2N* → HCN* + H*", "face": "RuAl(110)", "about": "Part of a network of reactions for the thermal atomic layer deposition of RuAl on itself. The slab was cut from the crystal at rev-vdW-DF2's lattice (a = 2.993 Å), and is 6.3 Å thick, with its lowest 50% of atoms held and Al and Ru outermost. In rev-vdW-DF2 its surface energy is 42% above that of the lowest face that was tried, (100), at chemical potentials midway between those of the film's equilibria with its two neighbouring solids. In rev-vdW-DF2's tests of this slab with Cl, CO and an adatom, a finer k-mesh than the energies' moved an energy of adsorption by up to 0.007 eV (0.4%), a wider cell (where the site was the same) by 0.01 eV (0.6%), and more held layers by 0.05 eV (2.7%), where the percentages are of those energies' mean size. The clean slab has no moment in rev-vdW-DF2, but r²SCAN+rVV10 has a magnetic state that is 1 meV an atom lower, which isn't used.", "method": "Plane-wave PAW DFT in our DFT code. rev-vdW-DF2 made the structures and vibrations, from starts that learned potentials proposed, and r²SCAN+rVV10, optB88-vdW and RPBE are single points on those structures. optB88-vdW is close kin to rev-vdW-DF2, so their agreement shows little, and RPBE has no dispersion, so it binds large fragments too weakly. A star marks what is adsorbed. Each fragment is alone in its cell on a clean face, where a film that grows is crowded and rough. Energies are electronic, with no zero-point energy unless they say so. The slab is Al32Ru32, with its lowest 32 atoms held, in a cell of 1.01 nm² by 22.5 Å, with a dipole correction. Its k-mesh is 2×2 shifted for structures and 3×3 for energies, which are extrapolated from a Gaussian smearing of 0.2 eV. Each energy had a search for lower electronic states. rev-vdW-DF2's also tested for a magnet, and the other methods have spin only where it found one. Wavenumbers are with the slab held still, so by the reduced mass the stretch of a bond to one of its atoms is too low, by up to about half where that atom is much the lighter. Reactants and products are each at their lowest found, and apart, from runs that aren't among those timed here. Atoms count as bonded within 1.22 times the sum of their covalent radii plus 0.1 Å, and hollows of different stacking aren't told apart.", "search": "The learned potential PET-MAD began 18 scans and 40 guesses with the bonds half made, and refined the lowest, which it also tried at 24 other places. Another learned potential climbed from 32 copies of the lowest tops. DFT tried 2 of the lowest paths, and a lower one may exist. Moves between sites and conformers are taken to be faster than the step. One calculator jumped between all these structures, which is the likely cause of any warning on its trajectory's energy.", "known_errors": ["Against 15 barriers of small molecules on Ru, Rh, Ir and NiAl, derived from measurements (three are those of functionals that match molecular beams, one of them RPBE), the mean absolute error was 0.41 eV (46% of the mean size) in rev-vdW-DF2, 0.50 (55%) in r²SCAN+rVV10, 0.35 (39%) in optB88-vdW and 0.16 (18%) in RPBE. On average rev-vdW-DF2 put the 7 from the gas 0.56 eV (77%) too low, the 5 splittings on the surface 0.29 eV (31%) too low and the 3 recombinations 0.28 eV (22%) too high. In rev-vdW-DF2, 29 differences between them of over 0.2 eV (0.87 on average) were 58% off, and 86% had the right sign. So rev-vdW-DF2 missed our pass mark (0.2 eV and 25%, with differences under 50% off and 85% right in sign). RPBE met it. Trends between faces are barely tested. No measured case had a halogen, a precursor or a large ligand, or was on Mo or a silicide.", "A random 162 steps were searched again on PET-MAD alone, about three times as hard and from another seed. In rev-vdW-DF2 its top was over 0.1 eV lower (about 14% of a typical barrier) in 24, and that much higher in 11. Only 10 of the lower ones were converged saddles that lead to the products, and those were at most 0.5 eV lower.", "As a test of the program alone, VASP made r²SCAN+rVV10 single points on the same structures for 1099 steps of smaller fragments without spin. Its barriers differed from our DFT code's by a mean 0.004 eV (0.6% of their mean size), and by at most 0.03."], "outcome": "The top is a saddle that was converged on DFT's forces, with a negative curvature along its mode. DFT relaxations from its two sides gave the structures before and after it. Those could stop at 0.05 eV/Å, so either may be a shelf and no true minimum.", "top_above_the_reactants_eV": {"rev-vdW-DF2": 0.79, "r²SCAN+rVV10": 0.7, "optB88-vdW": 0.89, "RPBE": 0.82, "range": "0.19 eV, 24% of their mean size (0.19 eV without RPBE)"}, "reaction_energy_eV": {"rev-vdW-DF2": -0.28, "r²SCAN+rVV10": -0.47, "optB88-vdW": -0.18, "RPBE": -0.22, "range": "0.29 eV, 101% of their mean size (0.29 eV without RPBE)", "signs": "agree"}, "rates": {"about": "By transition-state theory, at kT/h over the highest in free energy of the top and the two sides, with no tunnelling, diffusion or count of equivalent paths. Where two fragments meet, a constant is per site, and is to be multiplied by both coverages. The adsorbate's atoms vibrate harmonically on a rigid slab, with imaginary modes and those under 50 cm⁻¹ raised to that, which understates the entropy of what is loosely bound.", "°C": [200, 300, 400], "forward": {"rev-vdW-DF2_zero_point_change_to_the_top_eV": -0.15, "rev-vdW-DF2_prefactor_over_the_top_at_300_°C_per_s": "9.2e+12", "log10_rate_constant_per_s": {"rev-vdW-DF2": [6.1, 7.4, 8.3], "r²SCAN+rVV10": [7.1, 8.2, 8.9], "optB88-vdW": [5.1, 6.5, 7.5], "RPBE": [5.8, 7.1, 8.0], "range": [2.0, 1.7, 1.4], "range_without_RPBE": [2.0, 1.7, 1.4]}}, "backward": {"rev-vdW-DF2_zero_point_change_to_the_top_eV": 0.0, "rev-vdW-DF2_prefactor_over_the_top_at_300_°C_per_s": "1.0e+13", "log10_rate_constant_per_s": {"rev-vdW-DF2": [1.6, 3.6, 5.0], "r²SCAN+rVV10": [0.5, 2.7, 4.3], "optB88-vdW": [1.6, 3.6, 5.1], "RPBE": [1.9, 3.9, 5.3], "range": [1.4, 1.2, 1.0], "range_without_RPBE": [1.1, 0.9, 0.8]}}}, "in_rev-vdW-DF2": {"apart": {"CH2N*": "C to 1 Ru; N to 1 Al and 2 Ru", "HCN*": "C to 1 Al and 2 Ru; N to 1 Al and 2 Ru", "H*": "H to 2 Ru"}, "along_the_path": {"before": {"eV_against_the_top_on_the_structures_mesh": -0.78, "parting_C1–H3_Å": 1.09, "bonded": "C to 1 Ru; N to 1 Al and 2 Ru"}, "top": {"eV_against_the_top_on_the_structures_mesh": 0.0, "parting_C1–H3_Å": 1.34, "bonded": "C to 2 Ru; H to 1 Ru; N to 1 Al and 2 Ru"}, "after": {"eV_against_the_top_on_the_structures_mesh": -0.99, "parting_C1–H3_Å": 3.01, "bonded": "C to 1 Al and 2 Ru; H to 2 Ru; N to 1 Al and 2 Ru"}}, "at_the_top": {"bonds_to_the_slab_Å": {"C1–Ru(s)": [2.16, 2.18], "H3–Ru(s)": [1.75], "N4–Al(s)": [1.87], "N4–Ru(s)": [2.08, 2.21]}, "own_bonds_Å": {"C1–H2": 1.1, "C1–H3": 1.34, "C1–N4": 1.34}, "bader_charge_e": -1.1, "bader_charges_e": {"C1": 0.17, "H2": 0.11, "H3": -0.04, "N4": -1.35}, "work_function_eV": {"clean": 4.91, "with_it": 4.62}, "d_band_centre_of_the_bonded_atoms_when_clean_eV": -0.83, "largest_move_of_a_slab_atom_Å": 0.23, "wavenumbers_cm-1": "407i 225 309 322 415 494 698 933 1165 1319 1731 3006", "structure_Å": "C1 0.00 0.00 1.67; H2 0.44 0.01 2.67; H3 -0.37 -1.29 1.65; N4 -0.95 0.86 1.28; Ru(s) 0.69 1.35 0.09; Ru(s) -1.06 -0.99 0.07; Al(s) -2.13 1.56 0.00"}}, "run_times": ["a search for a fragment's poses with the learned potential PET-MAD (68 atoms): 115 s on 16 vCPUs (AMD EPYC).", "a search for a step's saddles with the learned potential PET-MAD (68 atoms): 866 s on 16 vCPUs (Intel Xeon).", "rev-vdW-DF2 search for a saddle and its ends in our DFT code, with the learned potential PET-MAD choosing the steps (68 atoms): 965 s on 16 vCPUs (Intel Xeon).", "rev-vdW-DF2 relaxation of a slab in our DFT code (64 atoms): 22 s on 16 vCPUs (AMD EPYC).", "rev-vdW-DF2 single point on a slab in our DFT code, with a search for lower electronic states, 3 runs (64 to 68 atoms): 40 to 566 s each on 16 vCPUs (Intel Xeon).", "r²SCAN+rVV10 single point on a slab in our DFT code, with a search for lower electronic states, 2 runs (64 to 68 atoms): 60 to 127 s each on 16 vCPUs (AMD EPYC, Intel Xeon).", "optB88-vdW single point on a slab in our DFT code, with a search for lower electronic states, 2 runs (64 to 68 atoms): 61 to 89 s each on 16 vCPUs (Intel Xeon).", "RPBE single point on a slab in our DFT code, with a search for lower electronic states, 2 runs (64 to 68 atoms): 22 to 31 s each on 16 vCPUs (AMD EPYC, Intel Xeon).", "searches for saddles and their ends with a learned potential, and not DFT (68 atoms): 23 s on one shared H100.", "rev-vdW-DF2 force constants of an adsorbate by finite differences in our DFT code (68 atoms): 229 s on 16 vCPUs (AMD EPYC)."]}